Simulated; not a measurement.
{"formula": "Y3MgCu8", "space_group": "R3m", "property": "relaxed structure and formation energy", "method": {"name": "r²SCAN", "program": "dft", "known_error": "On alloys and other crystals with few anions or none in our tests, it missed measured formation enthalpies by 0.05 eV per atom and volumes by 1.5% on average. Its competing phases and elements may have used any of our builds. Put on one zero, their energies agreed within 0.13 meV per atom in nine of ten, but about one magnetic run in fifty ended in another state."}, "notes": ["A learned potential took the relaxation's first steps, and DFT finished it. No distortion of lower symmetry was looked for, except any that an order of spins or orbitals brings, so the crystal may be unstable against one.", "The hull is built from a list of measured and predicted phases of these elements, in the same method. Most of those were relaxed by a learned potential and then loosely by DFT, which in a few left the potential's cell as it was.", "In our tests the cohesive energies of 22 transition metals missed by 0.4 eV per atom on average, and a compound carries its elements' errors in proportion.", "The states at the Fermi level are averaged over about 0.1 eV.", "A label such as Y1 counts that element's sites, in the structure's order.", "The formation energy is relative to hcp Y (ferromagnetic in r²SCAN, unlike the real metal; the moments lower that metal by about 40 meV per Y atom), hcp Mg and fcc Cu.", "Our list of phases has no other structure of this formula, so none was compared."], "values": {"formation_energy_eV_per_atom": -0.172, "energy_above_hull_meV_per_atom": 62, "cohesive_energy_eV_per_atom": 3.94, "band_gap_eV": 0.0, "states_at_fermi_level_per_eV_per_atom": 0.61, "unenhanced_sommerfeld_coefficient_mJ_per_K2_per_mol_of_atoms": 1.43, "density_g_per_cm3": 6.86, "volume_Å3_per_atom": 16.13, "magnetic_order": "none", "dimensions_of_bonding": 3, "is_polar": true, "nearest_neighbours_Å": {"Cu–Cu": 2.52, "Y–Cu": 2.91, "Mg–Cu": 2.92}, "neighbours": {"Y1": "12 Cu (3 at 2.91, 3 at 3.00 and 6 at 3.08 Å), 3 Mg at 3.08 Å and 1 Y at 3.19 Å", "Y2": "12 Cu (6 at 2.98, 3 at 3.04 and 3 at 3.13 Å) and 4 Y (1 at 3.19 and 3 at 3.25 Å)", "Y3": "12 Cu (6 at 2.95, 3 at 3.04 and 3 at 3.19 Å), 1 Mg at 3.10 Å and 3 Y at 3.25 Å", "Mg": "12 Cu (3 at 2.92, 3 at 3.00 and 6 at 3.06 Å) and 4 Y (3 at 3.08 and 1 at 3.10 Å)", "Cu1": "6 Cu (3 at 2.52 and 3 at 2.59 Å), 3 Mg at 3.00 Å and 3 Y at 3.00 Å [icosahedron]", "Cu2": "6 Cu (3 at 2.59 and 3 at 2.62 Å) and 6 Y at 3.04 Å [icosahedron]", "Cu3": "6 Cu at 2.56 to 2.62 Å, 1 Mg at 2.92 Å and 5 Y (2 at 2.98, 2 at 3.08 and 1 at 3.19 Å) [icosahedron]", "Cu4": "6 Cu (3 at 2.52, 1 at 2.59 and 2 at 2.62 Å), 4 Y (1 at 2.91, 2 at 2.95 and 1 at 3.13 Å) and 2 Mg at 3.06 Å [icosahedron]"}, "lowest_mixture_of_other_formulas": [{"formula": "YCu2", "space_group": "Imma", "share_of_atoms": 0.5, "formation_energy_eV_per_atom": -0.244, "structure_is_from": "the Materials Project"}, {"formula": "YMgCu4", "space_group": "F-43m", "share_of_atoms": 0.5, "formation_energy_eV_per_atom": -0.224, "structure_is_from": "the Materials Project"}], "energy_above_that_mixture_meV_per_atom": 62}, "structure": {"cell": {"a": 5.144, "c": 25.335}, "sites": [["Y", "3a", 0, 0, 0], ["Y", "3a", 0, 0, 0.1258], ["Y", "3a", 0, 0, 0.5113], ["Mg", "3a", 0, 0, 0.6339], ["Cu", "3a", 0, 0, 0.3165], ["Cu", "3a", 0, 0, 0.8186], ["Cu", "9b", 0.1672, 0.8328, 0.4], ["Cu", "9b", 0.1699, 0.8301, 0.9017]], "relaxed_in": "r²SCAN", "before_relaxation": {"source": "a calculated one from the Alexandria database", "space_group": "R3m", "cell": {"a": 5.206, "c": 25.435}, "sites": [["Y", "3a", 0, 0, 0], ["Y", "3a", 0, 0, 0.126], ["Y", "3a", 0, 0, 0.5107], ["Mg", "3a", 0, 0, 0.6338], ["Cu", "3a", 0, 0, 0.3166], ["Cu", "3a", 0, 0, 0.8182], ["Cu", "9b", 0.1672, 0.8328, 0.4], ["Cu", "9b", 0.1699, 0.8301, 0.9015]]}}, "notes_on_the_results": {"notes": ["No lower state came from starting with parallel or opposed spins."]}, "run_times": {"relaxation_and_ground_state": ["The learned potential PET-MAD, first guess at the structure, which DFT may not use (12 atoms): 11 s on 4 vCPUs (AMD EPYC).", "r²SCAN single point, 8 runs (12 atoms): from 20 s (196 k-points, light settings) to 97 s (196 k-points, spin-polarised, light settings) on 4 vCPUs (Intel Xeon), summing to 6.0 min.", "r²SCAN single point, 4 runs (24 atoms, spin-polarised, light settings): from 34 s (98 k-points) to 87 s (100 k-points) on 16 vCPUs, summing to 3.4 min.", "r²SCAN relaxation (12 atoms, 242 k-points, 4 steps): 19 s on 16 vCPUs (Intel Xeon).", "r²SCAN single point with band energies (12 atoms, 256 k-points, bands at 150 k-points): 29 s on 16 vCPUs (Intel Xeon).", "Together these used 91 vCPU-minutes."]}}